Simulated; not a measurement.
{"formula": "Tl5IBr4", "space_group": "I4/mmm", "property": "electric field gradients and quadrupole couplings", "method": {"name": "r²SCAN+rVV10", "program": "dft", "known_error": "In our tests on 74 crystals, 83 quadrupole couplings of various elements lay typically 10% from the measured ones, and within 25% four times in five, though small ones can be far off."}, "notes": ["The gradients are for atoms at rest. Vzz is the tensor's principal value of largest size. A coupling is the size of eQVzz/h, for the isotope's tabulated quadrupole moment Q (Stone, IAEA, INDC(NDS)-0833, 2021). A site's number counts its element's sites in the structure's order.", "Spin–orbit coupling is left out, which can move the gradients at and beside Tl and I. In our tests it moved some heavy elements' by next to nothing, and Bi's in Bi₂Se₃ by over half.", "We haven't compared a gradient at Tl1, Tl2 and Tl3 with measurement, so the known error doesn't cover it.", "The remaining notes are on the crystal's structure and ground state.", "Without spin–orbit coupling, the gap in r²SCAN+rVV10 of a halide of Tl or Pb is typically about 10% too narrow.", "With spin–orbit coupling a gap in r²SCAN+rVV10 is usually too narrow, so it needn't be nearer the real one than the gap without."], "values": {"sites": {"Tl1": {"Vzz_1e21_V_per_m2": 9.3, "asymmetry": 0.0}, "Tl2": {"Vzz_1e21_V_per_m2": -2.58, "asymmetry": 0.0}, "Tl3": {"Vzz_1e21_V_per_m2": -2.87, "asymmetry": 0.0}, "I": {"Vzz_1e21_V_per_m2": 0.82, "asymmetry": 0.0, "isotope": "127I", "quadrupole_coupling_size_MHz": 13.7, "highest_NQR_line_MHz": 4.1}, "Br1": {"Vzz_1e21_V_per_m2": -0.36, "asymmetry": 0.0, "Vzz_axis": "along c (towards a neighbouring Tl)", "isotope": "79Br", "quadrupole_coupling_size_MHz": 2.71, "highest_NQR_line_MHz": 1.36}, "Br2": {"Vzz_1e21_V_per_m2": 0.178, "asymmetry": 0.0, "Vzz_axis": "along c (towards a neighbouring Tl)", "isotope": "79Br", "quadrupole_coupling_size_MHz": 1.33, "highest_NQR_line_MHz": 0.666}}}, "structure": {"cell": {"a": 4.726, "c": 33.324}, "sites": [["Tl", "2a", 0, 0, 0], ["Tl", "4e", 0, 0, 0.1995], ["Tl", "4e", 0, 0, 0.3963], ["I", "2b", 0, 0, 0.5], ["Br", "4e", 0, 0, 0.1], ["Br", "4e", 0, 0, 0.2976]], "relaxed_in": "r²SCAN+rVV10", "starting_structure": "a calculated one from the Alexandria database"}, "ground_state": {"method": "r²SCAN+rVV10", "program": "dft", "energy_above_hull_meV_per_atom": 39, "magnetic_order": "none"}, "notes_on_the_results": {"notes": ["By Löwdin's projections, Br1's p orbital along the axis of Vzz holds 1.79 electrons, and the two across it 1.79 each on average; Br2's p orbital along the axis of Vzz holds 1.78 electrons, and the two across it 1.79 each on average. These counts move charge from anions to cations, so they compare only between sites with like neighbours, and to about 0.03 electron. In our tests an imbalance of under 0.2 electron followed the gradient poorly.", "The remaining notes are on the crystal's structure and ground state.", "Another structure of this formula, one from Alexandria in space group C2/m, lies 8 meV per atom below the crystal."]}, "run_times": {"this_property": ["r²SCAN+rVV10 single point with electric field gradients (10 atoms, 128 k-points): 27 s on 4 vCPUs (Intel Xeon).", "r²SCAN+rVV10 single point (10 atoms, 128 k-points): 34 s on 4 vCPUs (Intel Xeon).", "Together these used 4.1 vCPU-minutes."]}}